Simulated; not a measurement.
{"formula": "TiTa", "space_group": "P2_1/m", "property": "relaxed structure and formation energy", "method": {"name": "r²SCAN", "program": "dft", "known_error": "On alloys and other crystals with few anions or none in our tests, it missed measured formation enthalpies by 0.05 eV per atom and volumes by 1.5% on average. Its competing phases and elements may have used any of our builds. Put on one zero, their energies agreed within 0.13 meV per atom in nine of ten, but about one magnetic run in fifty ended in another state."}, "notes": ["A learned potential took the relaxation's first steps, and DFT finished it. No distortion of lower symmetry was looked for, except any that an order of spins or orbitals brings, so the crystal may be unstable against one.", "The values with spin–orbit coupling rest on a further run, with no atom moved and the spins started along c. All the others leave it out.", "The hull is built from a list of measured and predicted phases of these elements, in the same method. Most of those were relaxed by a learned potential and then loosely by DFT, which in a few left the potential's cell as it was.", "In our tests the cohesive energies of 22 transition metals missed by 0.4 eV per atom on average, and a compound carries its elements' errors in proportion.", "The states at the Fermi level are averaged over about 0.1 eV.", "A label such as Ti1 counts that element's sites, in the structure's order.", "The formation energy is relative to ω-Ti (lower in r²SCAN than its usual form) and bcc Ta."], "caution": "Some of these results are doubtful; see the notes after them.", "structure": {"cell": {"a": 5.722, "b": 4.613, "c": 8.012, "beta": 91.32}, "sites": [["Ti", "2e", 0.0132, 0.25, 0.0861], ["Ti", "2e", 0.5149, 0.25, 0.088], ["Ti", "2e", 0.7542, 0.25, 0.7516], ["Ta", "2e", 0.2538, 0.25, 0.7588], ["Ta", "2e", 0.4196, 0.25, 0.4225], ["Ta", "2e", 0.9197, 0.25, 0.4176]], "relaxed_in": "r²SCAN", "before_relaxation": {"source": "a calculated one from the Open Quantum Materials Database", "space_group": "P2_1/m", "cell": {"a": 5.732, "b": 4.623, "c": 7.98, "beta": 91.88}, "sites": [["Ti", "2e", 0.0175, 0.25, 0.0853], ["Ti", "2e", 0.5196, 0.25, 0.0869], ["Ti", "2e", 0.7548, 0.25, 0.7536], ["Ta", "2e", 0.2552, 0.25, 0.7605], ["Ta", "2e", 0.4178, 0.25, 0.4209], ["Ta", "2e", 0.9175, 0.25, 0.4171]]}}, "values": {"formation_energy_eV_per_atom": 0.053, "energy_above_hull_meV_per_atom": 58, "cohesive_energy_eV_per_atom": 6.27, "band_gap_eV": 0.0, "states_at_fermi_level_per_eV_per_atom": 1.13, "unenhanced_sommerfeld_coefficient_mJ_per_K2_per_mol_of_atoms": 2.66, "density_g_per_cm3": 10.78, "volume_Å3_per_atom": 17.62, "magnetic_order": "ferrimagnetic", "kind_of_order_is_decided_in_this_method": false, "net_moment_μB_per_formula_unit": 0.03, "formation_energy_with_spin_orbit_eV_per_atom": 0.049, "band_gap_with_spin_orbit_eV": 0.0, "states_at_fermi_level_with_spin_orbit_per_eV_per_atom": 1.14, "dimensions_of_bonding": 3, "is_polar": false, "nearest_neighbours_Å": {"Ti–Ti": 2.69, "Ti–Ta": 2.72}, "neighbours": {"Ti1": "7 Ti at 2.69 to 3.03 Å and 5 Ta (4 at 2.72 to 3.05 and 1 at 3.52 Å)", "Ti2": "7 Ti at 2.71 to 3.07 Å and 5 Ta (4 at 2.75 to 3.00 and 1 at 3.47 Å)", "Ti3": "8 Ta (5 at 2.86 to 2.87 and 3 at 3.22 to 3.28 Å) and 6 Ti at 2.95 to 3.07 Å", "Ta1": "8 Ti at 2.86 to 3.05 Å and 6 Ta (3 at 2.87 to 2.88 and 3 at 3.30 to 3.32 Å)", "Ta2": "5 Ti (3 at 2.75 to 2.86 and 2 at 3.22 to 3.52 Å) and 9 Ta (5 at 2.77 to 2.88 and 4 at 3.29 to 3.32 Å)", "Ta3": "5 Ti (2 at 2.72 to 2.86 and 3 at 3.28 to 3.47 Å) and 9 Ta (6 at 2.80 to 2.87 and 3 at 3.29 to 3.30 Å)"}, "lowest_mixture_of_other_formulas": [{"formula": "Ta", "space_group": "P-42_1m", "share_of_atoms": 0.5, "formation_energy_eV_per_atom": -0.01, "lies_below_the_elements_reference": true, "structure_is_from": "the Materials Project"}, {"formula": "Ti", "share_of_atoms": 0.5}], "energy_above_that_mixture_meV_per_atom": 58}, "notes_on_the_results": {"notes": ["Another order lies about as low in the rougher runs, and the net moment is small, so the kind of order isn't decided.", "DFT often gives a metal weak moments that the real one lacks, so this one's may not be real."]}, "run_times": {"relaxation_and_ground_state": ["The learned potential PET-MAD, first guess at the structure, which DFT may not use (12 atoms): 11 s on 4 vCPUs (AMD EPYC).", "r²SCAN single point, 2 runs (12 atoms): 14 s (144 k-points, light settings) and 27 s (48 k-points, spin-polarised) on 4 vCPUs (AMD EPYC).", "r²SCAN single point, 56 runs: from 8 s (12 atoms, 144 k-points, spin-polarised, light settings) to 1.9 min (24 atoms, 80 k-points, spin-polarised, light settings) on 16 vCPUs (AMD EPYC), summing to 31 min.", "r²SCAN relaxation, 3 runs: from 27 s (12 atoms, 448 k-points, 5 steps) to 2.1 min (24 atoms, 224 k-points, spin-polarised, 5 steps) on 16 vCPUs (AMD EPYC), summing to 3.2 min.", "r²SCAN single point with band energies (12 atoms, 448 k-points, bands at 288 k-points, spin-polarised): 60 s on 16 vCPUs (AMD EPYC).", "r²SCAN single point with density of states (12 atoms, 96 k-points, 768-point k-mesh for the density of states, spin-polarised): 22 s on 16 vCPUs (AMD EPYC).", "r²SCAN+SOC single point with density of states (12 atoms, 96 k-points, 768-point k-mesh for the density of states): 79 s on 16 vCPUs (AMD EPYC).", "Together these used 10 vCPU-hours."]}}